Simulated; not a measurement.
{"formula": "Ba2YPd3Sb4", "space_group": "P-4m2", "property": "orbital make-up of the electronic states", "method": {"name": "r²SCAN+rVV10, with Löwdin's projections of the states", "program": "our DFT code", "known_error": "In our tests on 61 crystals, our DFT code and VASP agreed within 0.05 eV on a centre and 1 point on a share nine times in ten, but another choice of orbitals often changes a share by 10 to 60% of itself, and typically moves a centre by 0.1 eV, or by 0.3 for an early metal's d and 0.7 for a metal's p."}, "notes": ["Our DFT code projects the states on free atoms' orbitals, made orthogonal by Löwdin's method, and our own script averages over energy, so counts and shares are approximate.", "A shell's centre is the mean energy of the middle 80% of its filled states, over all its element's atoms, and its marks are the means around their 10% and 90% points. Its count includes its share of the bonds, so a formally empty shell has one too.", "Energies are from the Fermi level, and states are counted down to −12 eV, or −17 for Ba 5p, Y 4d, Sb 5s and Sb 5p. A shell may have gaps between its marks, so its centre is a mean and needn't be a level. Weight in a distant band can pull a mark far out, and the centre too.", "Densities of states are of both spins, and are converged to about 5%, except beside narrow peaks and in dips. Those at the Fermi level are averaged over about 0.1 eV, so beside a steep edge they take in its tail.", "The rest of the states lies in shells that aren't named, such as most elements' outer s, or in no orbital, as between the atoms. Most metals' empty p shells aren't projected on, so their neighbours' counts and shares take in part of that weight.", "The empty d shell of Ba is projected on for the shares, and not for the counts.", "The d shells of Ba and Y are wide enough to take in part of the neighbours' states, so their weight in the filled states and at the Fermi level can be too high.", "These states are calculated without spin–orbit coupling, which would split Ba 5p and Sb 5p."], "structure": {"cell": {"a": 4.732, "c": 11.725}, "sites": [["Ba", "2g", 0, 0.5, 0.2668], ["Y", "1a", 0, 0, 0], ["Pd", "1b", 0.5, 0.5, 0], ["Pd", "2g", 0, 0.5, 0.6122], ["Sb", "1c", 0.5, 0.5, 0.5], ["Sb", "1d", 0, 0, 0.5], ["Sb", "2g", 0, 0.5, 0.8486]], "relaxed_in": "r²SCAN+rVV10", "starting_structure": "a calculated one from the Alexandria database"}, "values": {"filled_shells": {"Ba 5p": {"electrons_per_atom": 6.0, "centre_eV": -13.58, "lower_mark_eV": -13.7, "upper_mark_eV": -12.9}, "Y 4d": {"electrons_per_atom": 2.1, "centre_eV": -2.13, "lower_mark_eV": null, "upper_mark_eV": -0.4}, "Pd 4d": {"electrons_per_atom": 9.4, "centre_eV": -2.92, "lower_mark_eV": -4.4, "upper_mark_eV": -1.3}, "Sb 5s": {"electrons_per_atom": 1.7, "centre_eV": -9.35, "lower_mark_eV": -10.9, "upper_mark_eV": -4.9}, "Sb 5p": {"electrons_per_atom": 3.9, "centre_eV": -2.71, "lower_mark_eV": -5.4, "upper_mark_eV": -0.7}}, "states_at_the_fermi_level_per_eV_per_atom": 0.35, "mean_states_per_eV_per_atom_in_ranges_from_the_fermi_level": {"−1.5 to 0 eV": 0.65, "−0.3 to 0 eV": 0.46, "0 to 0.3 eV": 0.26, "0 to 1.5 eV": 0.33}, "shares_at_the_fermi_level_percent": {"Sb 5p": 42, "Pd 4d": 28, "Y 4d": 12, "Ba 5d": 10, "Sb 5s": 3, "the rest": 5}, "states_at_the_fermi_level_per_eV_per_atom_of_its_element": {"Ba 5d": 0.17, "Y 4d": 0.42, "Pd 4d": 0.33, "Sb 5s": 0.031, "Sb 5p": 0.37}}, "ground_state": {"method": "r²SCAN+rVV10", "program": "our DFT code", "energy_above_hull_meV_per_atom": 77, "magnetic_order": "none"}, "notes_on_the_results": {"notes": ["Part of Y 4d lies far down, among the s bands, which pull its lower mark down to −7.1 eV, so that isn't given as a value.", "Within 1.5 eV of the Fermi level the density of states, per eV and atom and averaged over about 0.1 eV, is highest (1.03) at the lower end of that range. Within 1.5 eV of the Fermi level it is lowest (0.18) at +0.80 eV."]}, "run_times": {"this_property": ["Our DFT code, r²SCAN+rVV10 single point with density of states, 2 runs (10 atoms, 192 k-points, 1,176-point k-mesh for the density of states): 39 to 45 s each on 16 vCPUs (AMD EPYC).", "Of these, the runs added for the analysis of the shells (methods run: r²SCAN+rVV10) used 10 vCPU-minutes.", "Of these, the runs added for the analysis of the Fermi level (methods run: r²SCAN+rVV10) used 12 vCPU-minutes.", "A calculation may also rest on runs that weren't added for it."]}}